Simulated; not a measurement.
{"formula": "CaMgTe2", "space_group": "R-3m", "property": "band gap", "method": {"name": "HSE06, without phonons or spin–orbit coupling, but for the values that name the coupling", "program": "dft", "known_error": "In our tests on 150 semiconductors to which it gave 1 to 4 eV, HSE06 missed the measured gap by 0.3 eV on average, and was up to about 1 eV too narrow in ionic ones."}, "notes": ["The change that spin–orbit coupling makes to the gap is from HSE06 made self-consistent with it.", "In our tests on 16 gaps under 4 eV, HSE06 with the coupling was 0.2 eV narrower than measured on average, and it can be 1 eV narrower in an ionic crystal.", "Coordinates of k are in the reciprocal axes of the conventional cell."], "values": {"band_gap_eV": 2.38, "gap_type": "indirect", "valence_top_at": "Γ", "conduction_bottom_at": "zone-boundary point k = (0, 0.5, 1)", "least_direct_gap_eV": 3.24, "least_direct_gap_at": "Γ", "band_gap_with_spin_orbit_eV": 2.1, "least_direct_gap_with_spin_orbit_eV": 2.96}, "structure": {"cell": {"a": 4.335, "c": 21.322}, "sites": [["Ca", "3a", 0, 0, 0], ["Mg", "3b", 0, 0, 0.5], ["Te", "6c", 0, 0, 0.2436]], "relaxed_in": "r²SCAN+rVV10", "starting_structure": "a calculated one from the Alexandria database"}, "ground_state": {"method": "r²SCAN+rVV10", "program": "dft", "energy_above_hull_meV_per_atom": 34, "band_gap_eV": 2.16, "band_gap_with_spin_orbit_eV": 1.91, "magnetic_order": "none"}, "run_times": {"this_property": ["HSE06 single point with band energies (4 atoms, 108 k-points, bands at 1 k-point): 12 s on 16 vCPUs (AMD EPYC).", "HSE06 single point (4 atoms, 32 k-points): 7 s on 16 vCPUs (AMD EPYC).", "HSE06+SOC single point (4 atoms, 32 k-points): 22 s on 16 vCPUs (AMD EPYC).", "Together these used 11 vCPU-minutes."]}}